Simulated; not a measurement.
{"formula": "ZnSnSbAs", "space_group": "I-42d", "property": "random alloy", "of": {"alloy": "ZnSn(Sb1-xAsx)2", "x": 0.5}, "method": {"name": "r²SCAN+rVV10 on a special quasirandom cell of 96 atoms, at 0 K and without the entropy of mixing; the gap is HSE06's without spin–orbit coupling, self-consistent on one k-point, plus what a dense mesh adds in the end members, and with degenerate band edges averaged", "program": "The DFT code, and icet 4.0 for the arrangement", "known_error": "In our tests on 14 alloys of tetrahedral semiconductors, the gap (with spin–orbit coupling, where that was calculated) was on average 0.2 eV narrower than the measured one (mostly at low temperature); outside the nitrides the bowing was on average 0.1 eV off, and usually too small; and six alloys' interaction parameters lay on average 0.03 eV from those fitted to phase diagrams, usually above."}, "notes": ["The distances are means over each shared site's 4 nearest atoms.", "Coordinates of k are in the reciprocal axes of the conventional cell."], "values": {"band_gap_eV": 0.44, "band_gap_with_spin_orbit_eV": 0.28, "gap_type": "direct", "valence_top_at": "Γ", "conduction_bottom_at": "Γ", "gaps_to_the_conduction_edge_at_other_points_eV": {"zone-boundary point k = (0.5, 0.5, 0)": 0.92}, "bowing_at_this_x_eV": 0.93, "end_members_gaps_in_this_structure_eV": {"ZnSnSb2": 0.58, "ZnSnAs2": 0.76}, "mixing_energy_meV_per_atom": 18.9, "interaction_parameter_eV_per_shared_site": 0.151, "formation_energy_eV_per_atom": -0.147, "density_g_per_cm3": 5.66, "volume_Å3_per_atom": 27.91, "volume_above_vegards_law_percent": 0.0, "mean_nearest_neighbour_distances_Å": {"Zn–Sb": 2.62, "Zn–As": 2.47, "Sn–Sb": 2.8, "Sn–As": 2.64}}, "structure": {"cell": {"a": 6.059, "c": 12.162}, "sites": [["Zn", "4a", 0, 0, 0], ["Sn", "4b", 0, 0, 0.5], [{"Sb": 0.5, "As": 0.5}, "8d", 0.2246, 0.25, 0.125]], "relaxed_in": "r²SCAN+rVV10", "starting_structure": "one between the relaxed ZnSnSb2 and ZnSnAs2, both begun in the structure of ZnSnSb2, which is a calculated one from the Materials Project"}, "ground_state": {"method": "r²SCAN+rVV10", "program": "dft", "energy_above_hull_meV_per_atom": 19}, "notes_on_the_results": {"notes": ["The gap with spin–orbit coupling is HSE06's, less the 0.16 eV by which the coupling raises the valence top in r²SCAN+rVV10 in this cell.", "r²SCAN+rVV10's own gap comes to 0.11 eV, which is too near zero to be told.", "The structure is the supercell's average, in ZnSnSb2's symmetry, and the atoms lie up to 0.25 Å from its sites. A learned potential took the relaxation's first steps, and DFT finished it.", "The formation energy is relative to hcp Zn, grey Sn, rhombohedral Sb and grey As."]}, "run_times": {"this_property": ["r²SCAN+rVV10 single point, 6 runs (8 atoms): from 6 s (75 k-points, light settings) to 13 s (6×6×6 k-mesh) on 4 vCPUs (AMD EPYC), summing to 54 s.", "r²SCAN+rVV10 relaxation (8 atoms, 75 k-points, 5 steps): 12 s on 4 vCPUs (AMD EPYC).", "r²SCAN+rVV10 single point with band energies, 4 runs (8 atoms, 5×5×5 k-mesh): from 10 s (bands at 10 k-points) to 19 s (bands at 61 k-points) on 4 vCPUs (AMD EPYC), summing to 50 s.", "r²SCAN+rVV10+SOC single point with band energies (8 atoms, 75 k-points, bands at 8 k-points): 11 s on 16 vCPUs (AMD EPYC).", "r²SCAN+rVV10+SOC single point with density of states (8 atoms, 75 k-points, 600-point k-mesh for the density of states): 2.5 min on 4 vCPUs (Intel Xeon 6975P-C).", "The learned potential PET-MAD, first guess at the structure, which DFT may not use (8 atoms): 8 s on 4 vCPUs (AMD EPYC).", "r²SCAN+rVV10 single point, 7 runs (8 atoms): from 7 s (75 k-points, light settings) to 18 s (96 k-points) on 4 vCPUs (AMD EPYC), summing to 87 s.", "r²SCAN+rVV10 relaxation (8 atoms, 5×5×5 k-mesh, 5 steps): 16 s on 4 vCPUs (AMD EPYC).", "r²SCAN+rVV10 relaxation (96 atoms, 2×2×2 k-mesh, 5 steps): 3.1 min on 16 vCPUs (AMD EPYC).", "r²SCAN+rVV10 single point with band energies, 4 runs (8 atoms): from 8 s (147 k-points, bands at 3 k-points) to 18 s (147 k-points, bands at 70 k-points) on 4 vCPUs (AMD EPYC), summing to 47 s.", "r²SCAN+rVV10 single point with band energies (96 atoms, 1 k-point, bands at 3 k-points): 39 s on 16 vCPUs (AMD EPYC).", "The learned potential PET-MAD, relaxations of the shaken end members, with the choice of their supercell (96 atoms): 66 s on 4 vCPUs (AMD EPYC).", "HSE06 single point with band energies, 4 runs (8 atoms, bands at 4 k-points): from 19 s (12 k-points) to 37 s (75 k-points) on 16 vCPUs (AMD EPYC), summing to 1.7 min.", "icet and the learned potential PET-MAD, search for a special quasirandom structure, and its relaxation to start DFT from (96 atoms): 58 s on 4 vCPUs (AMD EPYC).", "r²SCAN+rVV10+SOC single point with band energies, 2 runs (8 atoms, 12 k-points, bands at 4 k-points): 20 to 29 s each on 4 vCPUs (AMD EPYC).", "r²SCAN+rVV10+SOC single point with band energies (96 atoms, 1 k-point, bands at 1 k-point): 2.1 min on 16 vCPUs (AMD EPYC).", "HSE06 single point with unfolded bands (96 atoms, 1 k-point, bands at 2 k-points): 44 min on 32 vCPUs (AMD EPYC).", "Together these used 26 vCPU-hours.", "Of these, the runs added for a random alloy's supercell (methods run: r²SCAN+rVV10, a learned potential, HSE06, r²SCAN+rVV10+SOC) used 26 vCPU-hours.", "A calculation may also rest on runs that weren't added for it.", "Its runs, timed or not, include those on its pure end members."]}}